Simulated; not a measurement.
{"formula": "CaMgAuAl", "space_group": "Cmc2_1", "property": "orbital make-up of the electronic states", "method": {"name": "r²SCAN, with Löwdin's projections of the states", "program": "our DFT code", "known_error": "In our tests on 61 crystals, our DFT code and VASP agreed within 0.05 eV on a centre and 1 point on a share nine times in ten, but another choice of orbitals often changes a share by 10 to 60% of itself, and typically moves a centre by 0.1 eV, or by 0.3 for an early metal's d and 0.7 for a metal's p."}, "notes": ["Our DFT code projects the states on free atoms' orbitals, made orthogonal by Löwdin's method, and our own script averages over energy, so counts and shares are approximate.", "A shell's centre is the mean energy of the middle 80% of its filled states, over all its element's atoms, and its marks are the means around their 10% and 90% points. Its count includes its share of the bonds, so a formally empty shell has one too.", "Energies are from the Fermi level, and states are counted down to −12 eV, or −17 for Al 3p. A shell may have gaps between its marks, so its centre is a mean and needn't be a level. Weight in a distant band can pull a mark far out, and the centre too.", "Densities of states are of both spins, and are converged to about 5%, except beside narrow peaks and in dips. Those at the Fermi level are averaged over about 0.1 eV, so beside a steep edge they take in its tail.", "The rest of the states lies in shells that aren't named, such as most elements' outer s, or in no orbital, as between the atoms. Most metals' empty p shells aren't projected on, so their neighbours' counts and shares take in part of that weight.", "The empty d shell of Ca is projected on for the shares, and not for the counts.", "The d shell of Ca is wide enough to take in part of the neighbours' states, so its weight at the Fermi level can be too high.", "These states are calculated without spin–orbit coupling, which would split Au 5d."], "values": {"filled_shells": {"Au 5d": {"electrons_per_atom": 9.7, "centre_eV": -5.39, "lower_mark_eV": -5.9, "upper_mark_eV": -4.7}, "Al 3p": {"electrons_per_atom": 3.2, "centre_eV": -2.29, "lower_mark_eV": -5.8, "upper_mark_eV": -0.4}}, "states_at_the_fermi_level_per_eV_per_atom": 0.41, "mean_states_per_eV_per_atom_in_ranges_from_the_fermi_level": {"−1.5 to 0 eV": 0.43, "−0.3 to 0 eV": 0.45, "0 to 0.3 eV": 0.4, "0 to 1.5 eV": 0.3}, "shares_at_the_fermi_level_percent": {"Al 3p": 36, "Ca 3d": 25, "Au 5d": 4, "the rest": 35}, "states_at_the_fermi_level_per_eV_per_atom_of_its_element": {"Ca 3d": 0.42, "Au 5d": 0.062, "Al 3p": 0.6}}, "structure": {"cell": {"a": 4.398, "b": 10.447, "c": 7.601}, "sites": [["Ca", "4a", 0, 0.0632, 0], ["Mg", "4a", 0, 0.3539, 0.1845], ["Au", "4a", 0, 0.2208, 0.4891], ["Al", "4a", 0, 0.3424, 0.7961]], "relaxed_in": "r²SCAN", "starting_structure": "a calculated one from the Open Quantum Materials Database"}, "ground_state": {"method": "r²SCAN", "program": "our DFT code", "energy_above_hull_meV_per_atom": 12, "magnetic_order": "none"}, "notes_on_the_results": {"notes": ["Within 1.5 eV of the Fermi level the density of states, per eV and atom and averaged over about 0.1 eV, is highest (0.58) at −0.90 eV. It stays above half of that from −1.43 to +0.88 eV. Within 1.5 eV of the Fermi level it is lowest (0.14) at +1.45 eV."]}, "run_times": {"this_property": ["Our DFT code, r²SCAN single point with density of states, 2 runs (8 atoms, 405 k-points, 2,304-point k-mesh for the density of states): 35 to 36 s each on 16 vCPUs (AMD EPYC).", "Of these, the runs added for the analysis of the shells (methods run: r²SCAN) used 9.3 vCPU-minutes.", "Of these, the runs added for the analysis of the Fermi level (methods run: r²SCAN) used 9.6 vCPU-minutes.", "A calculation may also rest on runs that weren't added for it."]}}